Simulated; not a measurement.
{"formula": "KCuPO4", "space_group": "Cmce", "property": "lattice thermal conductivity", "of": {"temperature_K": 300}, "method": {"name": "the phonons' Boltzmann equation with three-phonon, four-phonon and isotope scattering but none by spins, and wave-like tunnelling between branches, on forces from r²SCAN", "program": "The DFT code, phono3py 4.13 and FourPhonon 1.3, with our own scripts for the force constants", "known_error": "In our test of r²SCAN near 300 K on 44 crystals that are bonded in three dimensions, it lay typically 13% above single crystals' measured values and 50% above polycrystals', and one in ten was off by a factor of 2. None of those was a metal or a magnet, or held hydrogen."}, "notes": ["The crystal is taken as perfectly ordered, and any mixing of its elements on one kind of site, as in a solid solution, would usually lower the conductivity, and greatly if their masses differ widely.", "The conductivity is a mean over directions, for the perfect lattice as it is at 0 K, whether or not that survives to this temperature.", "The force constants were fitted to the forces in 50 randomly displaced supercells, with Born charges found by perturbation theory with PBEsol+U, on the crystal as relaxed in that, with a U of 7 eV on Cu.", "The forces are those of the antiferromagnetic state that was calculated, at 0 K. Heat that the spins carry is left out, and so is their scattering of phonons. That scattering would lower the lattice's part, above all where the spins are disordered. In our test at 300 K, MnF₂, MnO and MnTe, and NiO and Fe₂O₃ with a U, came out at 0.7 to 1.4 times their measured conductivities, but Cr₂O₃ at 3.4 times.", "The strongest bonds set the cubic forces' share, which says little of a loosely held atom.", "The carriers' medians are weighted by the heat that each mode carries, and that of the free path needn't be the product of the other two. These medians follow whichever modes still carry the heat, so more scattering can raise them.", "The carriers' speed along a direction is only its part that way, and the figures that name no direction are of the mean.", "Branches are counted from the lowest at each wavevector.", "The phonons' mesh has 210 wavevectors, and a listed mode's share of the heat is that of all its equivalent wavevectors together. The modes nearest Γ also stand for the longer waves that the mesh misses, so their shares, and those of the lowest frequencies, depend on the mesh. The four-phonon rates are sampled at random, so the lifetime and share of a mode that is scattered mostly that way can be far off.", "Tunnelling between branches is in the conductivity, and is left out of the shares of the heat and of the medians.", "An element's sites are numbered in the order in which the structure lists them.", "The heat capacity and the diffusivity too are the vibrations' alone.", "Wavevectors q are in the reciprocal axes of the conventional cell.", "The remaining notes are on the crystal's structure and ground state.", "r²SCAN can choose the wrong magnetic order, or give one to a crystal that really has none."], "caution": "The crystal's structure or ground state is in some doubt; see the notes after the results.", "values": {"conductivity_W_per_m_K": 2.2, "conductivity_by_axis_W_per_m_K": {"a": 3.5, "b": 1.9, "c": 1.3}, "isotopically_pure_conductivity_W_per_m_K": 2.2, "conductivity_in_100_nm_grains_W_per_m_K": 1.7, "conductivity_by_axis_within_one_100_nm_grain_W_per_m_K": {"a": 2.8, "b": 1.4, "c": 0.91}, "frequency_below_which_heat_is_carried_in_100_nm_grains_cm-1": {"50%": 58, "90%": 268}, "percent_of_heat_by_the_lowest_three_branches_in_100_nm_grains": 43, "lattice_thermal_diffusivity_mm2_per_s": 1.1, "isochoric_heat_capacity_MJ_per_m3_K": 2.02, "heat_carriers": {"median_free_path_nm": 22, "median_speed_km_per_s": 2.5, "median_lifetime_ps": 6.5, "percent_of_heat_capacity_that_carries_half_the_heat": 0.69}, "heat_carriers_along_the_best_direction": {"median_speed_km_per_s": 2.4, "median_lifetime_ps": 5.3, "percent_of_heat_capacity_that_carries_half_the_heat": 0.56}, "heat_carriers_along_the_worst_direction": {"median_speed_km_per_s": 1.9, "median_lifetime_ps": 13, "percent_of_heat_capacity_that_carries_half_the_heat": 0.1}, "frequency_below_which_heat_is_carried_cm-1": {"50%": 48, "90%": 197}, "percent_of_heat_by_frequency_cm-1": {"0 to 50": 52, "50 to 100": 30, "100 to 150": 4, "150 to 200": 4, "200 to 250": 2, "250 to 300": 2, "300 to 350": 3, "over 350": 3}, "percent_of_heat_by_branch": {"1": 17, "2": 25, "3": 10, "4": 8, "5": 12, "6": 5, "7 to 84": 22}, "modes_that_carry_the_most_heat": [{"branch": 2, "at": "q = (1/5, 0, 0)", "equivalent_wavevectors": 2, "frequency_cm-1": 29, "speed_km_per_s": 3.1, "lifetime_ps": 37, "percent_of_heat": 4.4}, {"branch": 2, "at": "q = (1/5, 0, 1/3)", "equivalent_wavevectors": 4, "frequency_cm-1": 33, "speed_km_per_s": 3.0, "lifetime_ps": 25, "percent_of_heat": 4.2}, {"branch": 2, "at": "q = (0, 1/7, 0)", "equivalent_wavevectors": 2, "frequency_cm-1": 23, "speed_km_per_s": 3.0, "lifetime_ps": 53, "percent_of_heat": 4.0}, {"branch": 2, "at": "q = (0, 1/7, 1/3)", "equivalent_wavevectors": 4, "frequency_cm-1": 27, "speed_km_per_s": 2.8, "lifetime_ps": 33, "percent_of_heat": 3.8}, {"branch": 2, "at": "q = (0, 0, 1/3)", "equivalent_wavevectors": 2, "frequency_cm-1": 14, "speed_km_per_s": 2.2, "lifetime_ps": 80, "percent_of_heat": 2.9}, {"branch": 5, "at": "q = (1/5, 0, 1/3)", "equivalent_wavevectors": 4, "frequency_cm-1": 58, "speed_km_per_s": 4.7, "lifetime_ps": 6.5, "percent_of_heat": 2.6}, {"branch": 1, "at": "q = (0, 0, 1/3)", "equivalent_wavevectors": 2, "frequency_cm-1": 12, "speed_km_per_s": 1.9, "lifetime_ps": 97, "percent_of_heat": 2.5}, {"branch": 1, "at": "q = (1/5, 0, 0)", "equivalent_wavevectors": 2, "frequency_cm-1": 22, "speed_km_per_s": 2.3, "lifetime_ps": 35, "percent_of_heat": 2.3}], "heat_capacity_weighted_anharmonic_linewidth_percent_of_frequency": 3.4, "cubic_forces_at_classical_thermal_displacements_percent_of_harmonic": 15, "four_phonon_percent_of_heat_carrying_phonons_scattering": 17, "tunnelling_percent_of_conductivity": 13}, "structure": {"cell": {"a": 7.022, "b": 6.51, "c": 17.834}, "sites": [["K", "8f", 0, 0.0137, 0.1715], ["Cu", "8c", 0.25, 0.25, 0], ["P", "8f", 0, 0.015, 0.3941], ["O", "8f", 0, 0.0969, 0.3156], ["O", "8f", 0, 0.1952, 0.4547], ["O", "16g", 0.1817, 0.1137, 0.5908]], "relaxed_in": "r²SCAN", "starting_structure": "a calculated one from the Materials Cloud three-dimensional crystals database, as copied in the data set Massive Atomic Diversity"}, "ground_state": {"method": "r²SCAN", "program": "dft", "energy_above_hull_meV_per_atom": 0, "magnetic_order": "antiferromagnetic"}, "notes_on_the_results": {"notes": ["The conductivity would be 20% higher without four-phonon scattering, and 1% lower in the relaxation-time approximation.", "Our own correction for the longest sound waves, which phono3py's mesh samples poorly, gives 15% of the conductivity.", "The grains' walls are taken to scatter every phonon. The conductivity in grains includes 0.30 W/(m K) of tunnelling, which was calculated again with the walls' scattering added to the modes' widths. The values by axis within one grain include tunnelling.", "Tunnelling isn't calculated again for the mean values without four-phonon scattering and with one isotope of each element, but is held at 0.30 W/(m K).", "By the fitted force constants, the lowest optical mode at Γ is 27 cm⁻¹, moving the atoms mostly along a, with 35% of its kinetic energy on Cu, 33% on O (17% on O3), 16% on P and 16% on K; and the lowest mode of the waves that double the cell, at q = (0, 0, 1/2), is 18 cm⁻¹, moving the atoms mostly along a, with 33% of its kinetic energy on Cu, 33% on O (16% on O3), 18% on K and 16% on P. Under 40 cm⁻¹ the fit can be off by tens of cm⁻¹, and can hide a weak instability. A mode can be low because its atoms are heavy, so these shares needn't show which atom is held most loosely.", "A separate calculation of its harmonic spectrum, by frozen waves, found no imaginary mode at its own wavevectors.", "The remaining notes are on the crystal's structure and ground state.", "Without a U, the gap in r²SCAN of a compound with moments on an open d shell can be several times too narrow."]}, "run_times": {"this_property": ["Drawing of randomly displaced supercells: 2 s on 4 vCPUs (AMD EPYC).", "r²SCAN single point, 54 runs (spin-polarised): from 26 s (84 atoms, 6 k-points) to 3.4 min (140 atoms, 18 k-points) on 16 vCPUs (AMD EPYC), summing to 46 min.", "PBEsol+U single point, 2 runs (28 atoms, 24 k-points, spin-polarised): 23 to 32 s each on 4 vCPUs (AMD EPYC).", "PBEsol+U single point (28 atoms, 120 k-points, spin-polarised): 31 s on 16 vCPUs (AMD EPYC).", "PBEsol+U search for the lowest filling of the orbitals (28 atoms, 9 k-points, spin-polarised, light settings): 23 s on 4 vCPUs (AMD EPYC).", "PBEsol+U relaxation (28 atoms, 24 k-points, spin-polarised, 5 steps): 18 s on 16 vCPUs (AMD EPYC).", "PBEsol+U single point with band energies, 3 runs (28 atoms, 120 k-points, spin-polarised): from 42 s (bands at 68 k-points) to 47 s (bands at 80 k-points) on 16 vCPUs (AMD EPYC), summing to 2.3 min.", "PBEsol+U DFPT permittivity and Born charges with their ground state (28 atoms, 32 k-points, further k-points of its own for the field's response, spin-polarised): 70 s on 16 vCPUs (AMD EPYC).", "phono3py and FourPhonon, phonon Boltzmann transport with three-phonon scattering and randomly sampled four-phonon processes, after a fit of force constants to given forces (28 atoms, 210 three-phonon q-points): 4.5 min on 16 vCPUs (Intel Xeon).", "Together these used 15 vCPU-hours."]}}